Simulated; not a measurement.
{"compound": "Fe2(C3H6Se2)(CO)6", "formula": "C9H6Fe2O6Se2", "g_per_mol": 479.8, "ligands_with_charges_guessed_from_their_bond_lengths": {"C3H6Se2": "[Se-]CCC[Se-], bound by 2 Se to 2 metal atoms", "CO": "[C-]#[O+], bound by 1 C"}, "crystal": "The start is a measured structure (at 183 K, Harb et al., 2009, doi:10.1021/om800748p; COD 4068363). Some of its sites were disordered, and only one of each was kept. As it's used here, it's in P2_1 and is made of molecules, with 2 C9H6Fe2O6Se2 in a primitive cell.", "method": "Plane-wave PAW DFT in VASP 6.6.1, at 520 eV, without spin–orbit coupling. rev-vdW-DF2 relaxed the crystal, with its cell and in its starting symmetry unless a mode at Γ proved clearly unstable, and the free molecule. r²SCAN-D4, r²SCAN+rVV10 and, in all but the dearest crystals, PBE0-D4 are single points on those structures. The compound is taken to stay this crystal and to evaporate whole: melting, other crystal forms, the loss of a ligand and decomposition weren't calculated, so a value doesn't show that it can be sublimed. Each molecule is in a cube that keeps it over 9 Å from its images, with a dipole correction. The crystal's k-mesh is 3×2×2 for its energies, in a primitive cell of 6.9×7.9×13.2 Å. PBE0's exact exchange is cut off at 7 Å in both phases. No larger or smaller molecule was tried in the vapour. Every method shares rev-vdW-DF2's harmonic vibrations. The crystal has no thermal expansion or disorder, which overstates the entropy of sublimation and the pressure. The gas is ideal, with one conformer and any mirror image. Above its melting point the real pressure is the liquid's, which is lower. The vibrations come from finite differences, of 0.007 Å in the gas and 0.007 Å in the crystal, in a cell of 150 atoms at one k-point, with Phonopy and no dipole–dipole correction. Imaginary modes count as real, and none as under 8 cm⁻¹.", "known_errors": ["In a check against measurements, rev-vdW-DF2 met our marks for enthalpies and temperatures, but missed our mark for changes between like compounds. They're mostly halides, carbonyls, cyclopentadienyls and β-diketonates, with no amide or alkoxide. Some vibrations, single points and gases' shapes were redone after its first scores.", "On 69 measured crystals the enthalpy's mean error was 13% in rev-vdW-DF2, 13% in r²SCAN-D4, 19% in r²SCAN+rVV10 and 11% in PBE0-D4, with biases of +8%, +3%, +17% and +3%. Part of that is the measurements', as two of one compound differ by 13% on average, in the 39 that have several. In rev-vdW-DF2 the change between 92 like pairs was off by 14 kJ/mol (81% of its mean size), with the right sign in 40 of the 53 changes of 10 kJ/mol or more.", "On 29, the kelvins at which a measured pressure is reached were off by 8%, 12%, 8% and 12%, in that order of methods, and the pressures by a mean 1.0, 1.6, 1.0 and 1.7 powers of ten. For the 16 metal-organics, hypothetical packings included, log10 of the calculated pressure over the measured one averaged +1.2, +1.9, +0.1 and +2.4, and 9 M(acac)3's entropies of sublimation were 12 to 20% too high, which r²SCAN+rVV10's high enthalpies offset.", "Hypothetical packings were off by 24% in 25 enthalpies and 15% in 6 temperatures, in rev-vdW-DF2. The worst temperature, ZrBr4's, was off by -44%.", "A second DFT program, our DFT code, repeated 44 early crystals' static energies on the same structures. It differed by a mean 1.5% in r²SCAN+rVV10, but was always lower in rev-vdW-DF2: by 4 to 7% for compounds with carbon, and by up to 18% for halides.", "In small crystals, 680 eV (six tested) or finer grids (five) moved the static energies by 0.6% at most. Another 3 Å on the least vacuum and the mesh's least repeat (eleven) moved them by up to 0.3%, or 2% in SbI3. A larger cell for the vibrations moved six crystals' entropies by up to 1.6%, and their lowest optical modes by up to 7%, but in 39 whose first cell had forces of over 0.04 eV/Å it moved the entropy by up to 6%, and in 17 of those a low mode by 10 to 58%. ", "For a random 30 early molecules of over 35 atoms, a longer search of the gas's shapes, from another seed, gained at most 0.6 kJ/mol (0.3% of the static energy). "], "spin": {"net_unpaired_electrons": "0", "about": "No other spin of the crystal's own molecule was calculated."}, "sublimation": [{"change": "Fe2(C3H6Se2)(CO)6, crystal → Fe2(C3H6Se2)(CO)6, gas", "static_energy_kJ_per_mol": {"rev-vdW-DF2": 106.9, "r²SCAN-D4": 102.5, "r²SCAN+rVV10": 114.8, "PBE0-D4": 102.4, "range": "12.4 kJ/mol, 12% of their mean size"}, "enthalpy_at_298_K_kJ_per_mol": {"rev-vdW-DF2": 102.3, "r²SCAN-D4": 97.8, "r²SCAN+rVV10": 110.2, "PBE0-D4": 97.7, "range": "12.5 kJ/mol, 12% of their mean size"}, "entropy_at_298_K_and_1_bar_J_per_mol_K": 230, "zero_point_change_kJ_per_mol": -2.9}], "vapour_pressure_over_the_crystal": {"°C": [25, 75, 125], "log10_Pa": {"r²SCAN-D4": [-0.1, 2.3, 4.2], "r²SCAN+rVV10": [-2.3, 0.5, 2.5], "PBE0-D4": [-0.1, 2.4, 4.2]}, "K_at_which_it_is_133_Pa_(1_Torr)": {"rev-vdW-DF2": 359, "r²SCAN-D4": 343, "r²SCAN+rVV10": 387, "PBE0-D4": 343, "range": "44 K, 12% of their mean size"}}, "parts_of_the_first_static_energy_kJ_per_mol": {"parting_the_rigid_molecules_in_rev-vdW-DF2": 108.7, "their_relaxing_in_the_gas_in_rev-vdW-DF2": -1.8, "the_D4_term_of_r²SCAN-D4": 64.5, "the_D4_term_of_PBE0-D4": 112.2}, "in_rev-vdW-DF2": {"mean_bonds_Å": {"measured": {"Fe–C": 1.795, "Fe–Se": 2.37, "Fe to Fe (bridged, and perhaps no bond)": 2.561}, "relaxed_crystal": {"Fe–C": 1.766, "Fe–Se": 2.383, "Fe to Fe (bridged, and perhaps no bond)": 2.566}, "gas": {"Fe–C": 1.768, "Fe–Se": 2.384, "Fe to Fe (bridged, and perhaps no bond)": 2.555}}, "crystal": {"density_g_per_cm3": 2.328, "short_contacts_between_molecules_Å": {"C···H": 2.71, "O···H": 2.52, "Se···H": 2.94, "Fe···O": 3.89}, "lowest_optical_modes_at_Γ_cm-1": "20 32 42 43 48 50 51 57 65 66 70 71", "space_group": "P2_1", "hall_symbol": "P 2yb", "cell_Å_and_degrees": [6.915, 13.202, 7.935, 90.0, 109.103, 90.0], "fractional_sites": "Se 0.4803 0.7526 0.4903; Se 0.9808 0.7478 0.3710; Fe 0.2166 0.8431 0.2726; Fe 0.2260 0.6490 0.2903; O 0.2060 0.0329 0.4599; O 0.5239 0.8949 0.1048; O 0.8878 0.8799 0.9350; O 0.2272 0.4639 0.4935; O 0.5403 0.5884 0.1360; O 0.8981 0.6077 0.9543; C 0.2109 0.9574 0.3855; C 0.4033 0.8737 0.1723; C 0.0161 0.8646 0.0705; C 0.2266 0.5381 0.4136; C 0.4169 0.6134 0.1980; C 0.0271 0.6235 0.0892; C 0.4431 0.7609 0.7287; C 0.0560 0.7586 0.6351; C 0.2547 0.7102 0.7466; H 0.5843 0.7256 0.8165; H 0.4481 0.8424 0.7593; H 0.0528 0.8403 0.6611; H 0.9238 0.7228 0.6592; H 0.2552 0.6283 0.7188; H 0.2629 0.7167 0.8879"}, "gas": {"Fe2(C3H6Se2)(CO)6": {"search": "The learned potential OrbMol-v2 relaxed 32 shaken starts, with any groups turned, and no other isomer tried. DFT relaxed the shape that it has in the crystal's start, and the potential's lowest. They ended within 0.3 kJ/mol.", "ligand_atoms_at_bonding_distance": "Fe has 3 C and 2 Se (×2)", "dipole_D": 5.34, "symmetry_within_0.3_Å": {"symmetry_number": 1}, "lowest_modes_cm-1": "24 40 52 71 72 77 82 86 88 89 94 94", "structure_Å": "Se 1.310 -0.687 -1.014; Se -0.447 -0.240 1.721; Fe 0.535 1.247 0.140; Fe -1.031 -0.649 -0.556; O 2.974 1.974 1.588; O 0.906 2.723 -2.367; O -1.330 3.292 1.113; O -1.818 -3.471 -0.601; O -1.394 -0.036 -3.398; O -3.633 0.533 0.087; C 2.002 1.700 1.009; C 0.762 2.130 -1.379; C -0.595 2.475 0.733; C -1.490 -2.355 -0.572; C -1.241 -0.280 -2.273; C -2.599 0.065 -0.160; C 2.271 -1.897 0.248; C 0.914 -1.552 2.361; C 1.439 -2.538 1.339; H 2.698 -2.654 -0.426; H 3.092 -1.290 0.660; H 1.720 -0.942 2.796; H 0.384 -2.065 3.176; H 0.608 -3.113 0.899; H 2.077 -3.273 1.869"}}}, "run_times": ["r²SCAN single point on a molecule, to choose its spin, in VASP (25 atoms): 122 s on 16 vCPUs (Intel Xeon).", "rev-vdW-DF2 relaxation of a crystal and its cell in VASP (50 atoms): 1,152 s on 16 vCPUs (AMD EPYC).", "rev-vdW-DF2 force constants of a crystal by finite differences in VASP, 4 runs (150 atoms): 4,948 to 5,515 s each on 16 vCPUs (AMD EPYC, Intel Xeon).", "phonons and free energies from the force constants, in Phonopy (50 atoms): 4 s on 4 vCPUs (AMD EPYC).", "single points on a crystal, up to r²SCAN+rVV10, in VASP (50 atoms): 384 s on 16 vCPUs (AMD EPYC).", "single points on a crystal, up to PBE0, in VASP (50 atoms): 3,982 s on 16 vCPUs (Intel Xeon).", "rev-vdW-DF2 single point on a molecule in its crystal's shape, in VASP (25 atoms): 191 s on 16 vCPUs (AMD EPYC).", "a search of a molecule's shapes, with the learned potential OrbMol-v2 (25 atoms): 67 s on 8 vCPUs (AMD EPYC).", "rev-vdW-DF2 relaxation of a molecule in VASP, 2 runs (25 atoms): 1,487 to 2,255 s each on 16 vCPUs (Intel Xeon).", "rev-vdW-DF2 force constants of a molecule by finite differences in VASP, 2 runs (25 atoms): 2,376 to 2,449 s each on 16 vCPUs (AMD EPYC).", "single points on a molecule, up to r²SCAN+rVV10, in VASP (25 atoms): 498 s on 16 vCPUs (AMD EPYC).", "single points on a molecule, up to PBE0, in VASP (25 atoms): 272 s on 16 vCPUs (AMD EPYC)."]}